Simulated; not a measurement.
{"formula": "Mg6Sn2Ge", "space_group": "Immm", "property": "surface energy and band edges", "of": {"face": "(0 0 1)", "termination": "half a plane of Mg2Ge, with Mg2Sn at 2.28 Å beneath it as cut"}, "method": {"name": "r²SCAN on a slab, with HSE06 for the band edges that are marked so", "program": "dft", "known_error": "In our tests on ten faces, ionisation energies were on average 0.4 eV off in HSE06 and 0.8 in r²SCAN, and up to 1.1 and 1.7 too low (MgO), and seven faces' affinities 0.3 and 0.4 eV off on average, and up to 0.9 and 1.2; the surface energy is untested."}, "notes": ["The cut leaves half of one plane on each side, and a face that ends in a whole plane can have very different values.", "The cut breaks 6.4 Mg–Ge (2.78 Å) and 6.4 Mg–Sn (2.91 Å) bonds per nm², besides 16.1 Mg–Mg (3.26 to 3.48 Å) contacts, for the two new faces together.", "The slab is bare and stoichiometric. A learned potential (PET-OMat) chose its cut and starting positions, from which r²SCAN relaxed it, with its middle held. A reconstruction may have been missed.", "The remaining notes are on the crystal's structure and ground state.", "With spin–orbit coupling a gap in r²SCAN is usually too narrow, so it needn't be nearer the real one than the gap without."], "caution": "The crystal's structure or ground state is in some doubt; see the notes after the results.", "values": {"surface_energy_J_per_m2": 0.74, "ionisation_energy_eV": 3.58, "electron_affinity_eV": 3.26, "ionisation_energy_hse06_eV": 3.64, "electron_affinity_hse06_eV": 3.26, "gap_at_face_eV": 0.32, "tensile_surface_stress_averaged_over_directions_N_per_m": 0.2, "outer_atoms_move_out_from_slab_middle_A": {"Mg": -0.1, "Ge": 0.0}}, "structure": {"cell": {"a": 4.691, "b": 6.639, "c": 14.049}, "sites": [["Mg", "4g", 0, 0.2618, 0], ["Mg", "8l", 0, 0.2435, 0.3393], ["Sn", "4i", 0, 0, 0.1662], ["Ge", "2c", 0.5, 0.5, 0]], "relaxed_in": "r²SCAN", "starting_structure": "a calculated one from the Alexandria database", "slab": {"atoms": 54, "thickness_A": 21.1, "surface_cell": {"a": 4.69, "b": 13.28, "gamma": 90.0}}}, "ground_state": {"method": "r²SCAN", "program": "dft", "energy_above_hull_meV_per_atom": 9, "magnetic_order": "none"}, "notes_on_the_results": {"notes": ["The values leave out spin–orbit coupling, which takes the crystal's gap from 0.32 to 0.22 eV, and can move both band edges.", "Another cut of this face gives 0.71 J/m².", "The remaining notes are on the crystal's structure and ground state.", "In r²SCAN, a gap as narrow as this crystal's is often half the real one, or less."]}, "run_times": {"this_property": ["The learned potential PET-OMat, first guess at the structure, which DFT may not use (9 atoms): 8 s on 4 vCPUs (Intel Xeon).", "The learned potential PET-OMat, screening and relaxations of candidate slabs, 3 runs (at most 128 atoms): from 34 s (1 face) to 3.5 min (14 faces) on 16 vCPUs, summing to 5.0 min.", "r²SCAN relaxation in a fixed cell, 8 runs (cell with vacuum): from 18 s (18 atoms, 20 k-points, 4 steps) to 86 s (54 atoms, 10 k-points, 5 steps) on 16 vCPUs (Intel Xeon), summing to 4.9 min.", "r²SCAN single point, 8 runs: from 18 s (27 atoms, 16 k-points, cell with vacuum) to 69 s (54 atoms, 18 k-points, cell with vacuum) on 16 vCPUs (Intel Xeon), summing to 4.2 min.", "r²SCAN single point, 8 runs: from 16 s (9 atoms, 144 k-points) to 80 s (36 atoms, 8 k-points, cell with vacuum) on 4 vCPUs (Intel Xeon), summing to 4.5 min.", "r²SCAN single point with band energies, 4 runs (cell with vacuum): from 38 s (45 atoms, 16 k-points, bands at 13 k-points) to 1.9 min (54 atoms, 18 k-points, bands at 18 k-points) on 16 vCPUs (Intel Xeon), summing to 5.1 min.", "r²SCAN single point with band energies (9 atoms, 72 k-points, bands at 1 k-point): 8 s on 4 vCPUs (Intel Xeon).", "HSE06 single point with band energies (9 atoms, 72 k-points, bands at 2 k-points): 23 s on 16 vCPUs (AMD EPYC).", "HSE06 single point, 4 runs (cell with vacuum): from 40 s (18 atoms, 12 k-points) to 3.8 min (36 atoms, 8 k-points) on 16 vCPUs (Intel Xeon), summing to 7.8 min.", "Together these used 7.6 vCPU-hours.", "These runs were for 4 cuts of its faces together."]}}